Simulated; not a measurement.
{"material": "perovskite CaTiO₃ with 1 La for Ca and 1 K for Ca in 8 formula units, in the lowest arrangement found, stress-free", "wanted": "its permittivity, soft modes and gap, as a capacitor's dielectric", "series": ["perovskite ATiO₃ with 1 La for A and 1 K for A in 8 formula units, in the lowest arrangement found, stress-free: A changes", "perovskite CaTiO₃ with 1 La for Ca in 8 formula units, made neutral, in the lowest arrangement found, stress-free: what makes it neutral changes", "perovskite CaTiO₃ with 1 La for Ca and 1 M for Ca in 8 formula units, in the lowest arrangement found, stress-free: M changes", "perovskite CaTiO₃ with 1 M for Ca and 1 K for Ca in 8 formula units, in the lowest arrangement found, stress-free: M changes"], "method": "Plane-wave PAW DFT in VASP 6.6.1 (a patched build, r10), at 0 K and without spin, in a neutral periodic cell, Ca₆LaKTi₈O₂₄. It has a cutoff of 600 eV, mostly the GW potentials, a correction for Pulay stress, and 8 k-points, moved a quarter of a step off Γ. The learned potential PET-MAD relaxed all 3 distinct arrangements of the added and missing atoms. It then searched for distortions from 40 shaken starts, and PBEsol relaxed its lowest 3 minima and went on from the lowest. Each functional relaxed the atoms and the lattice itself, and went on downhill wherever a vibration at Γ was unstable, alone or with a strain, whose stiffness was taken from the learned potential. So only distortions with this cell's period were tried. Force constants are by central differences: along all 117 directions in PBEsol, and along the soft and polar ones (13 in r²SCAN+rVV10 and 13 in the LDA) in the others, with PBEsol's between the rest. Optical permittivities and Born charges are by perturbation theory, which VASP doesn't have for meta-GGAs. So each permittivity that is labelled r²SCAN+rVV10 has that functional's structure and forces, but PBEsol's optical part and Born charges on that structure. For fields of 1 MV/cm, the atoms are relaxed at fixed strain under the field's forces on their zero-field Born charges, with the symmetry that the field leaves. Gaps are on a finer mesh through Γ. A hybrid's is for the r²SCAN+rVV10 structure, as PBEsol's gap there plus the hybrid's change from it on a coarse mesh. The dielectric-dependent hybrid is PBE0 with its share of exact exchange set to 1 over PBEsol's mean optical permittivity there.", "definitions": "Permittivities are relative and at fixed strain, for one domain with classical ions at 0 K, and have no part from moving walls, hopping defects or carriers. a, b and c are the conventional axes of the ideal perovskite structure, as this cell deforms them. Where it shears them, values along a, b and c are along the three perpendicular directions that lie nearest to them. A mean is a third of the trace. A numerical range is for every force constant being 0.1 eV/Å² stiffer or softer, and a permittivity is given as over a value where a direction that carries a dipole is too flat to resolve. The permittivity between two fields is the change in electric displacement over the change in field, each applied to the relaxed cell. An axis's soft mode is the lowest transverse vibration that gives at least a tenth of the ions' permittivity along it, or else the one that gives most. Where several give about a tenth, a slight change in the forces can change which that is. A negative frequency is an imaginary one. A polar distortion is one that allows a polarisation which the ions on their ideal sites wouldn't, and may be only a dopant's off-centring. Shifts are from the nearest ideal sites, less the anions' mean shift. Their polarisation has no part from the electrons, and includes that of the atoms that move around a dopant or vacancy, which isn't ferroelectricity. Space groups hold within 0.012 Å, and coordinations are Hoppe's effective ones. A cell's framework is the bonds of the cations on Ti's sites, up to 1.3 times each one's mean length. The cell counts as its phase while it keeps most of the ideal framework's bonds, gains few others, and keeps roughly its shape, so it may be tilted, distorted, or rebuilt around a dopant.", "known_errors": ["Against measurements, where the first method is judged by marks that were set beforehand. In these checks alone, a cell with any polar distortion counts as having a 1/ε of 0, since none of the measured crystals is ferroelectric.", "1/ε of titanates and KTaO₃ at room temperature, in r²SCAN+rVV10, PBEsol and the LDA: 5 values are off by a mean 46%, 61% and 32%, or with signs −43%, −61% and −12% (mark 20%). That misses. Scored again afterwards, with each polar cell's own permittivity: 5 values are off by a mean 36%, 42% and 32%, or with signs −33%, −41% and −12%.", "1/ε of rutile, titanates and BaZrO₃ under 50 K, in r²SCAN+rVV10, PBEsol and the LDA: 6 values are off by a mean 32%, 49% and 31%, or with signs −27%, −49% and −2.7% (mark 20%). That misses.", "1/ε between undoped oxides or their axes, in r²SCAN+rVV10, PBEsol and the LDA: 20 changes are off by 23%, 24% and 26% of their mean size (mark 50%); the sign is right in 20, 20 and 20 of 20 (mark 80%). That passes. Scored again afterwards, with each polar cell's own permittivity: 20 changes are off by 24%, 26% and 26% of their mean size; the sign is right in 20, 19 and 20 of 20.", "1/ε with doping or alloying, in rutile, perovskites and MgO, where Al in rutile has only a sign, in r²SCAN+rVV10, PBEsol and the LDA: 7 changes are off by 132%, 122% and 136% of their mean size (mark 50%); the sign is right in 8, 5 and 7 of 10 (mark 80%). That misses. Scored again afterwards, with each polar cell's own permittivity: 7 changes are off by 62%, 72% and 63% of their mean size; the sign is right in 8, 6 and 7 of 10.", "Whether a crystal, alloy or strained film is ferroelectric when cold, in r²SCAN+rVV10, PBEsol and the LDA: it's right in 17, 15 and 17 of 19 (mark 80%). That passes.", "SrTiO₃'s permittivity between ±1 MV/cm at room temperature, from a fit that is probably extrapolated, and which of two directions in rutile a field lowers more, in r²SCAN+rVV10, PBEsol and the LDA: 1 value is off by 39%, 54% and 17%, or with signs 39%, 54% and 17% (mark 30%); the sign is right in 1, 1 and 1 of 1 (mark 100%). That misses.", "Undoped oxides' soft modes at room temperature, in r²SCAN+rVV10, PBEsol and the LDA: 11 values are off by a mean 17%, 27% and 15%, or with signs −14%, −27% and −9% (mark 15%). That misses.", "Undoped oxides' lattice constants at room temperature, in r²SCAN+rVV10, PBEsol and the LDA: 12 values are off by a mean 0.2%, 0.3% and 1.2%, or with signs −0.2%, −0.3% and −1.2% (mark 0.5%). That passes.", "Undoped oxides' optical permittivity, which for the first method is PBEsol's on its structure, in r²SCAN+rVV10, PBEsol and the LDA: 7 values are off by a mean 15%, 16% and 15%, or with signs 15%, 16% and 15% (mark 10%). That misses.", "Undoped oxides' gaps, mostly optical ones, in HSE06, the dielectric-dependent hybrid, r²SCAN+rVV10, PBEsol and the LDA: 18 values are off by a mean 8%, 6%, 29%, 42% and 40%, or with signs −2.6%, 3.0%, −29%, −42% and −40% (mark 10%); 11 changes are off by 38%, 20%, 38%, 48% and 43% of their mean size (mark 50%); the sign is right in 10, 11, 10, 9 and 10 of 11 (mark 80%). That passes.", "Undoped CaTiO₃'s permittivity in r²SCAN+rVV10 is about 290 to 590 along its axes, against a measured 170 at room temperature (quoted by Železný and others).", "A ferroelectric cell's permittivity is that of one frozen domain. So a dopant or strain that makes it more polar can lower it here, and yet raise it at room temperature, by bringing the Curie point nearer. No such permittivity has a check against measurements.", "A finer k-mesh moved a soft mode's force constant by up to 0.1 eV/Å² in rutile, anatase and SrTiO₃, which is about 3% of a permittivity of 100, and 30% of one of 1,000. Equivalent axes can differ by as much. Four cases were repeated whole on finer meshes, which moved their gaps by under 1%.", "In the first 63 repeats in Quantum ESPRESSO, with other potentials, PBEsol's 1/ε differed by a median 3%. Soft crystals differed more: KTaO₃'s permittivity was about 330 here and 2,500 there, and BaO's 109 and 75.", "A doped cell is one arrangement, and not an average over them. So the arrangement, and the cell's shape, can decide the sign of a change, and of a trend with the share.", "The learned potential slightly favours polar forms. Of the first 135 cells that were searched again from another seed, two ended lower, by 1 and 4 meV per formula unit. "], "doubts": ["Some of these results are doubtful; see the notes after them."], "static_permittivity_along_a_b_c": {"r²SCAN+rVV10": [144, 144, 144], "PBEsol": [112, 112, 112], "LDA": [113, 113, 113]}, "mean_static_permittivity": {"r²SCAN+rVV10": 144, "PBEsol": 112, "LDA": 113}, "principal_static_permittivities": {"r²SCAN+rVV10": [56.1, 188, 188], "PBEsol": [49.0, 143, 143], "LDA": [52.1, 144, 144]}, "optical_permittivity_along_a_b_c": {"PBEsol on the r²SCAN+rVV10 structure": [6.0, 6.0, 6.0], "PBEsol": [5.94, 5.94, 5.94], "LDA": [6.06, 6.06, 6.06]}, "along c (the most polarisable axis in PBEsol)": {"static_permittivity's_numerical_range": {"r²SCAN+rVV10": [118, 198], "PBEsol": [96.5, 138], "LDA": [97.2, 143]}, "permittivity_between_fields_of_±1_MV_per_cm": {"r²SCAN+rVV10": 329, "PBEsol": 338, "LDA": 318}, "polarisation_gained_in_each_field_uC_per_cm2": {"r²SCAN+rVV10": [49.5, 8.56], "PBEsol": [52.23, 7.42], "LDA": [48.71, 7.49]}, "energy_stored_in_each_field_J_per_cm3": {"r²SCAN+rVV10": [3.72, 3.82], "PBEsol": [3.39, 3.41], "LDA": [3.18, 3.42]}}, "soft_mode_along_a_b_c_per_cm": {"r²SCAN+rVV10": [52, 52, 52], "PBEsol": [59, 59, 59], "LDA": [57, 57, 57]}, "its_share_of_the_ions'_permittivity": {"r²SCAN+rVV10": [0.65, 0.65, 0.65], "PBEsol": [0.56, 0.56, 0.56], "LDA": [0.57, 0.57, 0.57]}, "the_cell's_lowest_and_highest_optical_vibration_per_cm": {"PBEsol": [59, 808]}, "gap_eV": {"r²SCAN+rVV10": 3.0, "PBEsol": 2.67, "LDA": 2.62, "HSE06": 4.17, "dielectric-dependent hybrid": 4.14}, "dielectric-dependent_hybrid's_share_of_exact_exchange": 0.167, "space_group": {"r²SCAN+rVV10": "R3, with a polar distortion", "PBEsol": "R3, with a polar distortion", "LDA": "R3, with a polar distortion"}, "a_b_c_A": {"r²SCAN+rVV10": [3.843, 3.843, 3.843], "PBEsol": [3.839, 3.839, 3.839], "LDA": [3.801, 3.801, 3.801]}, "angles_deg": {"r²SCAN+rVV10": [90.0, 90.0, 90.0], "PBEsol": [90.0, 90.0, 90.0], "LDA": [90.0, 90.0, 90.0]}, "volume_per_formula_unit_A3": {"r²SCAN+rVV10": 56.76, "PBEsol": 56.58, "LDA": 54.9}, "mean_polar_shift_of_Ti_along_a_b_c_A": {"r²SCAN+rVV10": [0.077, -0.077, -0.077], "PBEsol": [0.084, -0.084, -0.084], "LDA": [0.073, -0.073, -0.073]}, "polarisation_of_the_ions'_shifts_by_formal_charges_uC_per_cm2": {"r²SCAN+rVV10": 24.5, "PBEsol": 27.3, "LDA": 25.3}, "mean_angle_at_the_anions_that_join_octahedra_deg": {"r²SCAN+rVV10": 157.2, "PBEsol": 156.5, "LDA": 156.2}, "what_explains_them_in_r²SCAN+rVV10": {"by_element": {"Ca": {"mean_bond_A": 2.452, "shortest_bond_A": 2.318, "coordination": 7.1, "largest_shift_A": 0.33, "mean_PBEsol_born_charge_along_a_b_c_e": [2.54, 2.54, 2.54]}, "La": {"mean_bond_A": 2.658, "shortest_bond_A": 2.591, "coordination": 11.7, "largest_shift_A": 0.08, "mean_PBEsol_born_charge_along_a_b_c_e": [4.14, 4.14, 4.14]}, "K": {"mean_bond_A": 2.791, "shortest_bond_A": 2.731, "coordination": 11.9, "largest_shift_A": 0.07, "mean_PBEsol_born_charge_along_a_b_c_e": [1.16, 1.16, 1.16]}, "Ti": {"mean_bond_A": 1.942, "shortest_bond_A": 1.859, "coordination": 5.7, "largest_shift_A": 0.15, "mean_PBEsol_born_charge_along_a_b_c_e": [6.47, 6.47, 6.47]}, "O": {"largest_shift_A": 0.41, "mean_PBEsol_born_charge_along_a_b_c_e": [-3.01, -3.01, -3.01]}}, "framework's_bonds": {"ideal": 48, "lost": 0, "new": 0}, "valence_edge": {"over_the_mean_potential_at_the_oxygen_cores_eV": 121.96, "elements'_shares": {"O": 0.97}}, "conduction_edge": {"over_the_mean_potential_at_the_oxygen_cores_eV": 124.96, "elements'_shares": {"Ti": 0.91, "O": 0.07}}}, "changes": {"from": "perovskite CaTiO₃, stress-free", "1000 over the mean static permittivity": {"r²SCAN+rVV10": 4.9, "PBEsol": 8.8, "LDA": 3.6, "methods_agree_on_the_sign": "yes", "note": "In PBEsol this change is only an estimate, since a direction in the cell that it's compared with is too flat to resolve. With a force constant of 0.02 eV/Å² there, 1000 over that cell's permittivity is 0.2, but it could be from 0 to 0.9."}, "the permittivity between fields of ±1 MV/cm along the most polarisable axis": {"r²SCAN+rVV10": 138.0, "PBEsol": 130.0, "LDA": 169.0, "methods_agree_on_the_sign": "yes"}, "the gap, in eV": {"r²SCAN+rVV10": 0.16, "PBEsol": 0.24, "LDA": 0.2, "HSE06": 0.2, "dielectric-dependent hybrid": 0.28, "methods_agree_on_the_sign": "yes"}}, "r²SCAN+rVV10_structure": {"cell_A": [[7.686, -0.002, -0.002], [-0.002, 7.686, 0.002], [-0.002, 0.002, 7.686]], "fractional_positions": {"Ca": "0.0029 0.9773 0.0020; 0.0007 0.5022 0.9613; 0.0227 0.5020 0.4971; 0.5387 0.9993 0.0022; 0.4980 0.9971 0.4773; 0.4978 0.4613 0.4993", "La": "0.0019 0.9981 0.4981", "K": "0.5005 0.4995 0.9995", "Ti": "0.2521 0.2462 0.2378; 0.2574 0.2399 0.7526; 0.2571 0.7429 0.2429; 0.2622 0.7479 0.7462; 0.7601 0.2526 0.2426; 0.7542 0.2458 0.7458; 0.7538 0.7378 0.2479; 0.7474 0.7426 0.7399", "O": "0.2046 0.2802 0.0028; 0.9970 0.2745 0.3009; 0.2075 0.0032 0.2312; 0.2786 0.2177 0.5053; 0.9948 0.2870 0.7124; 0.1991 0.0030 0.7745; 0.2084 0.7267 0.0030; 0.9968 0.7312 0.2925; 0.2733 0.5030 0.2916; 0.2688 0.7925 0.5032; 0.9947 0.7214 0.7177; 0.2745 0.5044 0.7178; 0.7841 0.2858 0.0042; 0.4956 0.2178 0.2255; 0.7823 0.0053 0.2214; 0.7130 0.2124 0.5052; 0.4958 0.2159 0.7858; 0.7876 0.0052 0.7870; 0.7822 0.7255 0.0044; 0.4970 0.7916 0.2267; 0.7198 0.5028 0.2954; 0.7255 0.8009 0.5030; 0.4972 0.7954 0.7802; 0.7142 0.5042 0.7159"}}, "notes_on_the_results": {"doubts": ["In r²SCAN+rVV10 a vibration that carries a dipole is so soft that the static permittivity along c (the most polarisable axis in PBEsol) is uncertain by more than 20%.", "In r²SCAN+rVV10, PBEsol and the LDA a field of 1 MV/cm seems to switch the cell to another polarisation or form, which may even lie slightly lower, so the permittivity between the fields includes that jump, and may not be reversible.", "In r²SCAN+rVV10, PBEsol and the LDA the cell is polar, so its permittivity may be a frozen ferroelectric's, and far from that at room temperature."]}, "run_times": ["a search with the learned potential PET-MAD (40 atoms): 257 s on 16 vCPUs (AMD EPYC).", "PBEsol relaxation in VASP, 4 runs (40 atoms): 261 to 454 s each on 32 vCPUs (AMD EPYC, Intel Xeon).", "PBEsol forces on displaced atoms in VASP, 5 runs (40 atoms): 1,021 to 2,129 s each on 32 vCPUs (AMD EPYC, Intel Xeon).", "r²SCAN+rVV10 relaxation in VASP (40 atoms): 1,018 s on 32 vCPUs (Intel Xeon).", "PBEsol permittivity and Born charges by perturbation theory in VASP, 2 runs (40 atoms): 1,801 to 1,998 s each on 32 vCPUs (AMD EPYC).", "r²SCAN+rVV10 forces on displaced atoms in VASP, 3 runs (40 atoms): 747 to 1,041 s each on 32 vCPUs (AMD EPYC, Intel Xeon).", "r²SCAN+rVV10 relaxation under constant forces in VASP, 8 runs (40 atoms): 840 to 1,902 s each on 32 vCPUs (AMD EPYC, Intel Xeon).", "r²SCAN+rVV10 levels on a fine mesh in VASP (40 atoms): 690 s on 32 vCPUs (AMD EPYC).", "PBEsol relaxation under constant forces in VASP, 3 runs (40 atoms): 377 to 1,249 s each on 32 vCPUs (AMD EPYC, Intel Xeon).", "PBEsol levels on a fine mesh in VASP, 2 runs (40 atoms): 625 to 707 s each on 32 vCPUs (AMD EPYC).", "LDA relaxation in VASP (40 atoms): 348 s on 32 vCPUs (AMD EPYC).", "LDA forces on displaced atoms in VASP (40 atoms): 1,256 s on 32 vCPUs (AMD EPYC).", "LDA permittivity and Born charges by perturbation theory in VASP (40 atoms): 2,687 s on 32 vCPUs (Intel Xeon).", "LDA relaxation under constant forces in VASP, 3 runs (40 atoms): 590 to 1,228 s each on 32 vCPUs (AMD EPYC, Intel Xeon).", "LDA levels on a fine mesh in VASP (40 atoms): 328 s on 32 vCPUs (Intel Xeon).", "HSE06 single point in VASP (40 atoms): 807 s on 32 vCPUs (AMD EPYC).", "dielectric-dependent hybrid single point in VASP (40 atoms): 816 s on 32 vCPUs (AMD EPYC)."]}